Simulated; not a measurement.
{"formula": "NaBa2O", "space_group": "Cmme", "property": "electric field gradients and quadrupole couplings", "method": {"name": "r²SCAN+rVV10", "program": "dft", "known_error": "In our tests on 74 crystals, 83 quadrupole couplings of various elements lay typically 10% from the measured ones, and within 25% four times in five, though small ones can be far off."}, "notes": ["The gradients are for atoms at rest. Vzz is the tensor's principal value of largest size. A coupling is the size of eQVzz/h, for the isotope's tabulated quadrupole moment Q (Stone, IAEA, INDC(NDS)-0833, 2021)."], "caution": "Some of these results are doubtful; see the notes after them.", "structure": {"cell": {"a": 6.554, "b": 15.294, "c": 7.083}, "sites": [["Na", "4g", 0, 0.25, 0.3226], ["Ba", "8m", 0, 0.0863, 0.811], ["O", "4a", 0.25, 0, 0]], "relaxed_in": "r²SCAN+rVV10", "starting_structure": "a calculated one from the Materials Project"}, "values": {"sites": {"Na": {"Vzz_1e21_V_per_m2": -0.14, "asymmetry": 0.77, "Vzz_axis": "along c", "isotope": "23Na", "quadrupole_coupling_size_MHz": 0.363, "highest_NQR_line_MHz": 0.199}, "Ba": {"Vzz_1e21_V_per_m2": 16.4, "asymmetry": 0.61, "isotope": "137Ba", "quadrupole_coupling_size_MHz": 93.3, "highest_NQR_line_MHz": 49.5}, "O": {"Vzz_1e21_V_per_m2": -1.15, "asymmetry": 0.11, "isotope": "17O", "quadrupole_coupling_size_MHz": 0.709, "highest_NQR_line_MHz": 0.212}}}, "ground_state": {"method": "r²SCAN+rVV10", "program": "dft", "energy_above_hull_meV_per_atom": 0, "magnetic_order": "none"}, "notes_on_the_results": {"notes": ["At Na, a coarser mesh of k-points changes the gradient by 9%.", "At Ba and O, a coarser mesh of k-points may change the gradient by up to a quarter, or by 0.04 × 10²¹ V/m² where it is small."]}, "run_times": {"this_property": ["r²SCAN+rVV10 single point with electric field gradients, 2 runs (8 atoms): 12 s (640 k-points) and 25 s (1,280 k-points) on 16 vCPUs."]}}